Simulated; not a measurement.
{"formula": "RbKZrBr6", "space_group": "P-31c", "property": "refractive index and optical absorption", "method": {"name": "r²SCAN+rVV10 by independent particles, moved to HSE06's gap, without excitons, local fields, phonons or spin–orbit coupling", "program": "dft", "known_error": "In our tests on 54 crystals with direct gaps over 1.2 eV, it missed the refractive index measured below the gap by 3% on average, while Abbe numbers were about a quarter too high, and absorption near the edge was often only half the measured."}, "notes": ["The onsets rest on HSE06's gap, which is too narrow in such halides, and leave out excitons, which lower a real edge and so take back part of that error. In our tests on five, that gap lay from 1.5 eV under the measured edge of absorption to 0.3 above it.", "The remaining notes are on the crystal's structure and ground state.", "The gap of a halide in r²SCAN+rVV10 is typically 25 to 35% too narrow, by our tests."], "caution": "Some of these results are doubtful; see the notes after them.", "structure": {"cell": {"a": 7.911, "c": 12.642}, "sites": [["Rb", "2b", 0, 0, 0], ["K", "2c", "1/3", "2/3", 0.25], ["Zr", "2d", "2/3", "1/3", 0.25], ["Br", "12i", 0.0583, 0.3992, 0.6291]], "relaxed_in": "r²SCAN+rVV10", "starting_structure": "a calculated one from the Alexandria database"}, "values": {"refractive_index_at_long_wavelengths": 1.79, "electronic_permittivity": 3.19, "refractive_index_at_589_nm": 1.85, "refractive_index_at_589_nm_by_polarisation": {"across c": 1.84, "along c": 1.85}, "birefringence_at_long_wavelengths": 0.002, "birefringence_at_589_nm": 0.008, "abbe_number": 17, "onset_of_direct_absorption_at_1_per_μm_eV": 4.07, "onset_above_band_gap_eV": 0.0, "onset_of_direct_absorption_at_10_per_μm_eV": 4.11, "direct_absorption_at_589_nm_per_μm": 0, "efficiency_of_an_ideal_solar_cell_0.5_μm_thick_by_direct_absorption_percent": 0.0}, "ground_state": {"method": "r²SCAN+rVV10", "program": "dft", "energy_above_hull_meV_per_atom": 67, "magnetic_order": "none"}, "notes_on_the_results": {"notes": ["Every transition is moved up by 0.77 eV, which makes the least direct gap 4.06 eV, as in HSE06. That is also its band gap.", "The transition across r²SCAN+rVV10's least direct gap, at Γ, is weak: its Kane energy 2|p|²/m is 0.46 eV, as a mean over polarisations (0.00 across c and 1.4 along c). The first transition at that point whose mean Kane energy is 1 eV or more lies 0.47 eV higher. But absorption is strong just above that gap, so the transition across the least direct gap doesn't describe the edge.", "The polarisations' onsets lie close together: their spread, from where one reaches 1 per μm to where all do, is 0.02 eV.", "Up to 11 eV, the mean ε₂, smoothed by 0.1 eV, has peaks of 6.0 at 4.7 eV, 4.1 at 6.7 eV, 5.7 at 7.9 eV and 3.4 at 9.9 eV.", "Spin–orbit coupling, which is left out, narrows the band gap by 0.09 eV, and may move the onsets by as much."]}, "run_times": {"this_property": ["HSE06 single point with band energies (18 atoms, 12 k-points, bands at 5 k-points): 36 s on 16 vCPUs (Intel Xeon).", "r²SCAN+rVV10 single point with independent-particle optics (18 atoms, 24 k-points, 197 bands, k·p interpolation between the k-points): 52 s on 4 vCPUs (AMD EPYC).", "r²SCAN+rVV10 single point with independent-particle optics (18 atoms, 24 k-points, 1 k-point for the optics, 56 empty bands): 27 s on 4 vCPUs (AMD EPYC).", "Together these used 15 vCPU-minutes."]}}